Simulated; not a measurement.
{"formula": "RbTlHfS3", "space_group": "P2_1/m", "property": "orbital make-up of the electronic states", "method": {"name": "r²SCAN+rVV10, with Löwdin's projections of the states", "program": "our DFT code", "known_error": "In our tests on 61 crystals, our DFT code and VASP agreed within 0.05 eV on a centre and 1 point on a share nine times in ten, but another choice of orbitals often changes a share by 10 to 60% of itself, and typically moves a centre by 0.1 eV, or by 0.3 for an early metal's d and 0.7 for a metal's p."}, "notes": ["Our DFT code projects the states on free atoms' orbitals, made orthogonal by Löwdin's method, and our own script averages over energy, so counts and shares are approximate.", "A shell's centre is the mean energy of the middle 80% of its filled states, over all its element's atoms, and its marks are the means around their 10% and 90% points. Its count includes its share of the bonds, so a formally empty shell has one too.", "Energies are from the valence-band top, and states are counted down to −17 eV. A shell may have gaps between its marks, so its centre is a mean and needn't be a level. Weight in a distant band can pull a mark far out, and the centre too.", "The shares of the highest filled and the lowest empty state are means over any states that are degenerate with them. Those within 0.3 eV can differ, since a flatter band nearby can outweigh that state.", "The rest of the states lies in shells that aren't named, such as most elements' outer s, or in no orbital, as between the atoms. Most metals' empty p shells aren't projected on, so their neighbours' counts and shares take in part of that weight.", "These states are calculated without spin–orbit coupling, which would split Hf 5d, Rb 4p and Tl 6p.", "The remaining notes are on the crystal's structure and ground state.", "The gap in r²SCAN+rVV10 is typically 20 to 30% too narrow, by our tests."], "values": {"filled_shells": {"Rb 4p": {"electrons_per_atom": 6.0, "centre_eV": -10.83, "lower_mark_eV": -11.4, "upper_mark_eV": -10.5}, "Tl 6s": {"electrons_per_atom": 1.8, "centre_eV": -4.3, "lower_mark_eV": -6.5, "upper_mark_eV": -0.7}, "Tl 6p": {"electrons_per_atom": 1.1, "centre_eV": null, "lower_mark_eV": null, "upper_mark_eV": -1.1}, "Hf 5d": {"electrons_per_atom": 2.6, "centre_eV": null, "lower_mark_eV": null, "upper_mark_eV": -1.5}, "S 3p": {"electrons_per_atom": 4.8, "centre_eV": -2.31, "lower_mark_eV": -4.3, "upper_mark_eV": -0.8}}, "shares_within_0.3_eV_of_the_valence_band_top_percent": {"S 3p": 76, "Tl 6s": 15, "Hf 5d": 3, "Tl 6p": 3, "the rest": 3}, "shares_within_0.3_eV_of_the_conduction_band_bottom_percent": {"Hf 5d": 72, "S 3p": 12, "Tl 6p": 3, "the rest": 13}, "shares_of_the_highest_filled_state_percent": {"S 3p": 77, "Tl 6s": 13, "Hf 5d": 5, "Tl 6p": 4, "the rest": 2}, "shares_of_the_lowest_empty_state_percent": {"Hf 5d": 71, "S 3p": 10, "Tl 6p": 3, "the rest": 15}}, "structure": {"cell": {"a": 7.972, "b": 3.778, "c": 10.394, "beta": 97.26}, "sites": [["Rb", "2e", 0.2444, 0.25, 0.4684], ["Tl", "2e", 0.962, 0.25, 0.8535], ["Hf", "2e", 0.5875, 0.25, 0.1639], ["S", "2e", 0.32, 0.25, 0.9831], ["S", "2e", 0.5453, 0.25, 0.718], ["S", "2e", 0.8627, 0.25, 0.2988]], "relaxed_in": "r²SCAN+rVV10", "starting_structure": "a calculated one from the Open Quantum Materials Database"}, "ground_state": {"method": "r²SCAN+rVV10", "program": "our DFT code", "energy_above_hull_meV_per_atom": 4, "magnetic_order": "none"}, "notes_on_the_results": {"notes": ["Part of Tl 6p lies far down, among the s bands, which pull its lower mark down to −12.4 eV, and can pull its centre too, which comes out at −4.64 eV, so neither is given as a value.", "Part of Hf 5d lies far down, among the s bands, which pull its lower mark down to −11.6 eV, and can pull its centre too, which comes out at −3.77 eV, so neither is given as a value.", "The highest energy at which Rb 4p holds most of the states is −10.60 eV, with no empty range between that and the next filled states."]}, "run_times": {"this_property": ["Our DFT code, r²SCAN+rVV10 single point with density of states (12 atoms, 84 k-points, 630-point k-mesh for the density of states): 47 s on 16 vCPUs (Intel Xeon)."]}}